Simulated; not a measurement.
{"formula": "MnNi12Si3", "space_group": "P4/mmm", "property": "orbital make-up of the electronic states", "method": {"name": "r²SCAN, with Löwdin's projections of the states", "program": "our DFT code", "known_error": "In our tests on 61 crystals, our DFT code and VASP agreed within 0.05 eV on a centre and 1 point on a share nine times in ten, but another choice of orbitals often changes a share by 10 to 60% of itself, and typically moves a centre by 0.1 eV, or by 0.3 for an early metal's d and 0.7 for a metal's p."}, "notes": ["Our DFT code projects the states on free atoms' orbitals, made orthogonal by Löwdin's method, and our own script averages over energy, so counts and shares are approximate.", "A shell's centre is the mean energy of the middle 80% of its filled states, over all its element's atoms, and its marks are the means around their 10% and 90% points. Its count includes its share of the bonds, so a formally empty shell has one too.", "Energies are from the Fermi level, and states are counted down to −12 eV, or −17 for Si 3p. A shell may have gaps between its marks, so its centre is a mean and needn't be a level. Weight in a distant band can pull a mark far out, and the centre too.", "Densities of states are of both spins, and are converged to about 5%, except beside narrow peaks and in dips. Those at the Fermi level are averaged over about 0.1 eV, so beside a steep edge they take in its tail.", "The rest of the states lies in shells that aren't named, such as most elements' outer s, or in no orbital, as between the atoms. Most metals' empty p shells aren't projected on, so their neighbours' counts and shares take in part of that weight.", "The remaining notes are on the crystal's structure and ground state.", "r²SCAN can give a metal moments that are too large, or that the real one lacks, and can choose the wrong order."], "structure": {"cell": {"a": 3.491, "c": 13.928}, "sites": [["Mn", "1a", 0, 0, 0], ["Ni", "1c", 0.5, 0.5, 0], ["Ni", "1d", 0.5, 0.5, 0.5], ["Ni", "2h", 0.5, 0.5, 0.2542], ["Ni", "4i", 0, 0.5, 0.1303], ["Ni", "4i", 0, 0.5, 0.3763], ["Si", "1b", 0, 0, 0.5], ["Si", "2g", 0, 0, 0.251]], "relaxed_in": "r²SCAN", "starting_structure": "a calculated one from the Alexandria database"}, "values": {"filled_shells": {"Mn 3d": {"electrons_per_atom": 5.7, "centre_eV": -2.67, "lower_mark_eV": -4.7, "upper_mark_eV": -0.8}, "Ni 3d": {"electrons_per_atom": 8.8, "centre_eV": -2.25, "lower_mark_eV": -4.3, "upper_mark_eV": -0.8}, "Si 3p": {"electrons_per_atom": 3.0, "centre_eV": -5.12, "lower_mark_eV": -7.6, "upper_mark_eV": -2.1}}, "states_at_the_fermi_level_per_eV_per_atom": 0.61, "mean_states_per_eV_per_atom_in_ranges_from_the_fermi_level": {"−1.5 to 0 eV": 1.65, "−0.3 to 0 eV": 0.63, "0 to 0.3 eV": 0.51, "0 to 1.5 eV": 0.45}, "shares_at_the_fermi_level_percent": {"Ni 3d": 86, "Si 3p": 5, "Mn 3d": 2, "the rest": 7}, "states_at_the_fermi_level_per_eV_per_atom_of_its_element": {"Mn 3d": 0.22, "Ni 3d": 0.7, "Si 3p": 0.16}}, "ground_state": {"method": "r²SCAN", "program": "our DFT code", "energy_above_hull_meV_per_atom": 14, "magnetic_order": "ferromagnetic"}, "notes_on_the_results": {"notes": ["Within 1.5 eV of the Fermi level the density of states, per eV and atom and averaged over about 0.1 eV, is highest (2.80) at the lower end of that range. Within 1.5 eV of the Fermi level it is lowest (0.39) at +1.15 eV."]}, "run_times": {"this_property": ["Our DFT code, r²SCAN single point with density of states (16 atoms, 300 k-points, 1,805-point k-mesh for the density of states, spin-polarised): 56 s on 16 vCPUs (AMD EPYC)."]}}